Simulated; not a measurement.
{"step": "N2* → 2 N*", "face": "Mo(111)", "about": "Part of a network of reactions for the thermal atomic layer deposition of Mo on itself. The slab was cut from the crystal at rev-vdW-DF2's lattice (a = 3.149 Å), and is 9.7 Å thick, with its lowest 50% of atoms held. In rev-vdW-DF2 its surface energy is 8% above that of the lowest face that was tried, (110). In rev-vdW-DF2's tests of this slab with Cl, CO and an adatom, a finer k-mesh than the energies' moved an energy of adsorption by up to 0.03 eV (1.5%), a wider cell (where the site was the same) by 0.010 eV (0.6%), and more held layers by 0.06 eV (3.7%), where the percentages are of those energies' mean size.", "method": "Plane-wave PAW DFT in our DFT code. rev-vdW-DF2 made the structures and vibrations, from starts that learned potentials proposed, and r²SCAN+rVV10, optB88-vdW and RPBE are single points on those structures. optB88-vdW is close kin to rev-vdW-DF2, so their agreement shows little, and RPBE has no dispersion, so it binds large fragments too weakly. A star marks what is adsorbed. Each fragment is alone in its cell on a clean face, where a film that grows is crowded and rough. Energies are electronic, with no zero-point energy unless they say so. The slab is Mo84, with its lowest 42 atoms held, in a cell of 1.20 nm² by 22.5 Å, with a dipole correction. Its k-mesh is 2×2 shifted for structures and 3×3 shifted for energies, which are extrapolated from a Gaussian smearing of 0.2 eV. Each energy had a search for lower electronic states. rev-vdW-DF2's also tested for a magnet, and the other methods have spin only where it found one. Wavenumbers are with the slab held still, so by the reduced mass the stretch of a bond to one of its atoms is too low, by up to about half where that atom is much the lighter. Reactants and products are each at their lowest found, and apart, from runs that aren't among those timed here. Free molecules and solids were relaxed in rev-vdW-DF2 too, in cells and meshes of their own, and each method has one cutoff for them and the slab. Atoms count as bonded within 1.22 times the sum of their covalent radii plus 0.1 Å, and hollows of different stacking aren't told apart.", "search": "The learned potential PET-MAD began 18 scans and 40 guesses with the bonds half made, and refined the lowest, which it also tried at 24 other places. Another learned potential climbed from 32 copies of the lowest tops. DFT tried 1 of the lowest paths, and a lower one may exist. Moves between sites and conformers are taken to be faster than the step. One calculator jumped between all these structures, which is the likely cause of any warning on its trajectory's energy.", "known_errors": ["Against 15 barriers of small molecules on Ru, Rh, Ir and NiAl, derived from measurements (three are those of functionals that match molecular beams, one of them RPBE), the mean absolute error was 0.41 eV (46% of the mean size) in rev-vdW-DF2, 0.50 (55%) in r²SCAN+rVV10, 0.35 (39%) in optB88-vdW and 0.16 (18%) in RPBE. On average rev-vdW-DF2 put the 7 from the gas 0.56 eV (77%) too low, the 5 splittings on the surface 0.29 eV (31%) too low and the 3 recombinations 0.28 eV (22%) too high. In rev-vdW-DF2, 29 differences between them of over 0.2 eV (0.87 on average) were 58% off, and 86% had the right sign. So rev-vdW-DF2 missed our pass mark (0.2 eV and 25%, with differences under 50% off and 85% right in sign). RPBE met it. Trends between faces are barely tested. No measured case had a halogen, a precursor or a large ligand, or was on Mo or a silicide.", "A random 162 steps were searched again on PET-MAD alone, about three times as hard and from another seed. In rev-vdW-DF2 its top was over 0.1 eV lower (about 14% of a typical barrier) in 24, and that much higher in 11. Only 10 of the lower ones were converged saddles that lead to the products, and those were at most 0.5 eV lower.", "As a test of the program alone, VASP made r²SCAN+rVV10 single points on the same structures for 1099 steps of smaller fragments without spin. Its barriers differed from our DFT code's by a mean 0.004 eV (0.6% of their mean size), and by at most 0.03."], "outcome": "The top is a saddle that was converged on DFT's forces, with a negative curvature along its mode. DFT relaxations from its two sides gave the structures before and after it. Those could stop at 0.05 eV/Å, so either may be a shelf and no true minimum.", "top_above_the_reactants_eV": {"rev-vdW-DF2": 0.16, "r²SCAN+rVV10": 0.21, "optB88-vdW": 0.15, "RPBE": 0.18, "range": "0.06 eV, 34% of their mean size (0.06 eV without RPBE)"}, "top_above_the_free_molecule_eV": {"rev-vdW-DF2": -1.25, "r²SCAN+rVV10": -1.34, "optB88-vdW": -1.11, "RPBE": -0.25, "range": "1.09 eV, 110% of their mean size (0.23 eV without RPBE)", "signs": "agree"}, "reaction_energy_eV": {"rev-vdW-DF2": -1.75, "r²SCAN+rVV10": -1.78, "optB88-vdW": -1.78, "RPBE": -1.71, "range": "0.07 eV, 4% of their mean size (0.03 eV without RPBE)", "signs": "agree"}, "rates": {"about": "By transition-state theory, at kT/h over the highest in free energy of the top and the two sides, with no tunnelling, diffusion or count of equivalent paths. Where two fragments meet, a constant is per site, and is to be multiplied by both coverages. The adsorbate's atoms vibrate harmonically on a rigid slab, with imaginary modes and those under 50 cm⁻¹ raised to that, which understates the entropy of what is loosely bound.", "°C": [200, 300, 400], "forward": {"rev-vdW-DF2_zero_point_change_to_the_top_eV": -0.04, "rev-vdW-DF2_prefactor_over_the_top_at_300_°C_per_s": "8.0e+12", "log10_rate_constant_per_s": {"rev-vdW-DF2": [11.6, 11.9, 12.0], "r²SCAN+rVV10": [11.0, 11.4, 11.7], "optB88-vdW": [11.7, 11.9, 12.1], "RPBE": [11.4, 11.7, 11.9], "range": [0.7, 0.5, 0.4], "range_without_RPBE": [0.7, 0.5, 0.4]}}, "backward": {"rev-vdW-DF2_zero_point_change_to_the_top_eV": -0.04, "rev-vdW-DF2_prefactor_over_the_top_at_300_°C_per_s": "1.0e+13", "log10_rate_constant_per_s": {"rev-vdW-DF2": [-6.9, -3.4, -0.9], "r²SCAN+rVV10": [-7.8, -4.1, -1.5], "optB88-vdW": [-7.2, -3.7, -1.1], "RPBE": [-6.8, -3.3, -0.8], "range": [1.0, 0.8, 0.7], "range_without_RPBE": [0.9, 0.7, 0.6]}}, "from_the_gas": {"about": "Of an ideal gas that is trapped at every collision, and then either leaves or takes this step, on 15 sites a nm².", "collisions_per_site_and_s_at_10_Pa": [15000.0, 14000.0, 13000.0], "log10_chance_per_collision": {"rev-vdW-DF2": [0.0, 0.0, 0.0], "r²SCAN+rVV10": [0.0, 0.0, 0.0], "optB88-vdW": [0.0, 0.0, 0.0], "RPBE": [-0.7, -1.1, -1.4], "range": [0.7, 1.1, 1.4], "range_without_RPBE": [0.0, 0.0, 0.0]}}}, "in_rev-vdW-DF2": {"apart": {"N2*": "N to 4 Mo (×2)", "N*": "N to 4 Mo"}, "along_the_path": {"before": {"eV_against_the_top_on_the_structures_mesh": -0.15, "parting_N1–N2_Å": 1.4, "bonded": "N to 4 Mo (×2)"}, "top": {"eV_against_the_top_on_the_structures_mesh": 0.0, "parting_N1–N2_Å": 1.68, "bonded": "N to 4 Mo (×2)"}, "after": {"eV_against_the_top_on_the_structures_mesh": -1.3, "parting_N1–N2_Å": 2.54, "bonded": "N to 4 Mo (×2)"}}, "at_the_top": {"bonds_to_the_slab_Å": {"N1–Mo(s)": [2.07, 2.15, 2.15, 2.32], "N2–Mo(s)": [2.07, 2.15, 2.15, 2.33]}, "own_bonds_Å": {"N1–N2": 1.68}, "bader_charge_e": -1.91, "bader_charges_e": {"N1": -0.96, "N2": -0.95}, "work_function_eV": {"clean": 4.27, "with_it": 4.3}, "d_band_centre_of_the_bonded_atoms_when_clean_eV": -0.17, "largest_move_of_a_slab_atom_Å": 0.16, "wavenumbers_cm-1": "520i 297 362 392 430 464", "structure_Å": "N1 0.00 0.00 0.45; N2 -1.59 -0.56 0.45; Mo(s) -0.66 -0.65 -1.49; Mo(s) 1.08 1.46 -0.70; Mo(s) -1.48 1.72 0.01; Mo(s) 1.70 -1.12 0.06; Mo(s) -3.33 -0.07 -0.70; Mo(s) -2.22 -2.49 0.05"}}, "notes": ["No barrier was sought between the gas and its adsorbed state."], "run_times": ["a search for a fragment's poses with the learned potential PET-MAD (86 atoms): 111 s on 16 vCPUs (AMD EPYC).", "a search for a step's saddles with the learned potential PET-MAD (86 atoms): 303 s on 16 vCPUs (AMD EPYC).", "rev-vdW-DF2 search for a saddle and its ends in our DFT code, with the learned potential PET-MAD choosing the steps (86 atoms): 1,341 s on 16 vCPUs (Intel Xeon).", "rev-vdW-DF2 relaxation of a slab in our DFT code (84 atoms): 71 s on 16 vCPUs (Intel Xeon).", "rev-vdW-DF2 single point on a slab in our DFT code, with a search for lower electronic states, 3 runs (84 to 86 atoms): 91 to 561 s each on 16 vCPUs (AMD EPYC, Intel Xeon).", "r²SCAN+rVV10 single point on a slab in our DFT code, with a search for lower electronic states, 2 runs (84 to 86 atoms): 201 to 209 s each on 16 vCPUs (AMD EPYC).", "optB88-vdW single point on a slab in our DFT code, with a search for lower electronic states, 2 runs (84 to 86 atoms): 125 to 164 s each on 16 vCPUs (Intel Xeon).", "RPBE single point on a slab in our DFT code, with a search for lower electronic states, 2 runs (84 to 86 atoms): 43 to 74 s each on 16 vCPUs (AMD EPYC).", "searches for saddles and their ends with a learned potential, and not DFT (86 atoms): 22 s on one shared H100.", "rev-vdW-DF2 force constants of an adsorbate by finite differences in our DFT code (86 atoms): 304 s on 16 vCPUs (AMD EPYC)."]}